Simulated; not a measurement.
{"formula": "C14H13NO6Zn", "space_group": "P-1", "property": "Bader charges", "method": {"name": "r²SCAN+rVV10, with Bader's analysis of the density", "program": "our DFT code", "known_error": "In our tests on over 100 crystals, our DFT code's and VASP's mean charges of an element differed by 0.01 e in the median, and by about 0.3 e at most, in perchlorates, where our DFT code's match a calculation with all the electrons."}, "notes": ["Sites are numbered by element in the order of the structure's list, and are given only where an element's atoms differ by 0.05 e or more.", "A Bader charge is not an oxidation state: in a salt it's usually smaller, and in an alloy it also counts how the atoms share the space.", "Our own script averages the atoms' charges, and gives any maximum of the density on a bond between two like atoms of a non-metal or metalloid to those atoms.", "The remaining notes are on the crystal's structure and ground state.", "The gap in r²SCAN+rVV10 is typically 20 to 30% too narrow, by our tests."], "caution": "The crystal's structure or ground state is in some doubt; see the notes after the results.", "values": {"mean_charges_e": {"N": -1.35, "H": 0.25, "Zn": 1.37, "C": 0.3, "O": -1.26}, "charges_of_unlike_sites_e": {"H1": 0.09, "H2": 0.65, "H3": 0.07, "H4": 0.04, "H5": 0.06, "H6": 0.63, "H7": 0.13, "H8": 0.07, "H9": 0.11, "H10": 0.57, "H11": 0.11, "H12": 0.08, "H13": 0.64, "C1": -0.02, "C2": -0.03, "C3": 0.52, "C4": 0.52, "C5": -0.02, "C6": -0.01, "C7": -0.01, "C8": -0.05, "C9": 1.7, "C10": -0.05, "C11": -0.02, "C12": -0.01, "C13": 1.74, "C14": -0.02, "O1": -1.27, "O2": -1.26, "O3": -1.21, "O4": -1.26, "O5": -1.26, "O6": -1.27}, "mean_basin_volumes_Å3": {"N": 12.9, "H": 4.8, "Zn": 10.0, "C": 9.5, "O": 16.4}}, "structure": {"cell": {"a": 8.028, "b": 9.517, "c": 10.097, "alpha": 105.7, "beta": 97.19, "gamma": 114.62}, "sites": [["N", "2i", 0.1128, 0.2411, 0.2788], ["H", "2i", 0.0003, 0.3742, 0.0226], ["H", "2i", -0.0404, 0.3314, 0.5388], ["H", "2i", 0.067, 1.0075, 0.6054], ["H", "2i", 0.1068, 0.1598, 0.7692], ["H", "2i", 0.128, 0.9897, 0.3355], ["H", "2i", 0.1085, 0.3691, 0.6768], ["H", "2i", 0.2328, 0.4659, 0.2511], ["H", "2i", 0.2717, 0.1057, 0.9413], ["H", "2i", 0.2975, 0.6916, 0.081], ["H", "2i", 0.2916, 0.6083, 0.84], ["H", "2i", 0.3029, 0.9185, 0.5364], ["H", "2i", 0.3774, 0.1883, 0.1706], ["H", "2i", 0.3476, 0.4703, 0.8352], ["Zn", "2i", 0.2785, 0.3435, 0.4832], ["C", "2i", 0.0154, 0.7112, 0.9217], ["C", "2i", 0.0168, 0.0308, 0.7006], ["C", "2i", 0.0222, 0.9193, 0.7777], ["C", "2i", 0.1172, 0.3408, 0.2056], ["C", "2i", 0.165, 0.8735, 0.9771], ["C", "2i", 0.1625, 0.9776, 0.9035], ["C", "2i", 0.3156, 0.9319, 0.1085], ["C", "2i", 0.363, 0.821, 0.1488], ["C", "2i", 0.3557, 0.6699, 0.5799], ["C", "2i", 0.4127, 0.0991, 0.1966], ["C", "2i", 0.4073, 0.9596, 0.6361], ["C", "2i", 0.4505, 0.847, 0.6764], ["C", "2i", 0.4457, 0.2475, 0.6896], ["C", "2i", 0.5008, 0.8747, 0.2755], ["O", "2i", 0.0554, 0.3004, 0.574], ["O", "2i", 0.2028, 0.6092, 0.4879], ["O", "2i", 0.2447, 0.5, 0.8466], ["O", "2i", 0.3645, 0.2078, 0.5583], ["O", "2i", 0.4408, 0.5847, 0.5976], ["O", "2i", 0.5182, 0.6248, 0.2106]], "relaxed_in": "r²SCAN+rVV10", "starting_structure": "a measured one from the Crystallography Open Database"}, "ground_state": {"method": "r²SCAN+rVV10", "program": "our DFT code", "energy_above_hull_meV_per_atom": 145, "magnetic_order": "none"}, "notes_on_the_results": {"notes": ["The basins leave out 3% of the cell, where the density is under 0.001 electrons per bohr³.", "The remaining notes are on the crystal's structure and ground state.", "The crystal's relaxation moved far from the starting structure.", "Its volume ends 7% smaller than in the measured structure from which it began. The calculation leaves out thermal and zero-point expansion."]}, "run_times": {"this_property": ["Our DFT code, r²SCAN+rVV10 single point with Bader charges (70 atoms, 72 k-points): 66 s on 16 vCPUs (AMD EPYC)."]}}